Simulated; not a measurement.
{"formula": "CrCoPt2", "space_group": "P4/mmm", "property": "relaxed structure and formation energy", "method": {"name": "r²SCAN", "program": "our DFT code", "known_error": "On magnetic metals in our tests, it missed measured formation enthalpies by 0.08 eV per atom and volumes by 2% on average. Its competing phases and elements may have used any of our builds."}, "notes": ["A learned potential took the relaxation's first steps, and DFT finished it. No distortion of lower symmetry was looked for, except any that an order of spins or orbitals brings, so the crystal may be unstable against one.", "The values with spin–orbit coupling rest on a further run, with no atom moved and the spins started along c. All the others leave it out. In our tests on six compounds, our DFT code and VASP differed by 0.01 eV per atom on average in the coupling's effect on the formation energy.", "In our tests the cohesive energies of 22 transition metals missed by 0.4 eV per atom on average, and a compound carries its elements' errors in proportion.", "The states at the Fermi level are averaged over about 0.1 eV.", "The formation energy is relative to antiferromagnetic bcc Cr, ferromagnetic fcc Co (lower in r²SCAN than its usual form) and fcc Pt.", "r²SCAN puts the magnetic metals Cr, Fe and Co too low in energy beside many of their compounds, so one that has been made can seem unstable, most of all where that element is among its competing phases. In our tests, the formation energies of CoSb, Co₂P, Zr₂Co, HfCo₂, FeGe, FeSi and Cr₃Si lay about 0.1 to 0.2 eV per atom above measured ones, but those of Pt's alloys with Cr or Fe (CrPt₃, FePt, FePt₃ and Fe₃Pt) lay about as far below.", "r²SCAN can give a metal moments that are too large, or that the real one lacks, and can choose the wrong order."], "structure": {"cell": {"a": 3.879, "c": 3.706}, "sites": [["Cr", "1a", 0, 0, 0], ["Co", "1c", 0.5, 0.5, 0], ["Pt", "2e", 0, 0.5, 0.5]], "relaxed_in": "r²SCAN", "before_relaxation": {"source": "a calculated one from the Materials Project", "space_group": "P4/mmm", "cell": {"a": 3.881, "c": 3.707}, "sites": [["Cr", "1a", 0, 0, 0], ["Co", "1c", 0.5, 0.5, 0], ["Pt", "2e", 0, 0.5, 0.5]]}}, "values": {"formation_energy_eV_per_atom": -0.279, "energy_above_hull_meV_per_atom": 46, "cohesive_energy_eV_per_atom": 5.17, "band_gap_eV": 0.0, "states_at_fermi_level_per_eV_per_atom": 0.59, "unenhanced_sommerfeld_coefficient_mJ_per_K2_per_mol_of_atoms": 1.39, "density_g_per_cm3": 14.92, "volume_Å3_per_atom": 13.94, "magnetic_order": "ferrimagnetic", "kind_of_order_is_decided_in_this_method": true, "net_moment_μB_per_formula_unit": 1.19, "formation_energy_with_spin_orbit_eV_per_atom": -0.267, "band_gap_with_spin_orbit_eV": 0.0, "states_at_fermi_level_with_spin_orbit_per_eV_per_atom": 0.59, "dimensions_of_bonding": 3, "is_polar": false, "nearest_neighbours_Å": {"Co–Pt": 2.68, "Cr–Pt": 2.68}, "neighbours": {"Cr": "8 Pt at 2.68 Å and 4 Co at 2.74 Å [cuboctahedron]", "Co": "8 Pt at 2.68 Å and 4 Cr at 2.74 Å [cuboctahedron]", "Pt": "4 Cr at 2.68 Å, 4 Co at 2.68 Å and 4 Pt at 2.74 Å [cuboctahedron]"}, "shortest_distances_of_other_pairs_Å": {"Cr–Cr": 3.71, "Co–Co": 3.71}, "lowest_mixture_of_other_formulas": [{"formula": "CrPt2", "space_group": "I4/mmm", "share_of_atoms": 0.5, "formation_energy_eV_per_atom": -0.413, "structure_is_from": "our own calculations"}, {"formula": "Co3Pt", "space_group": "P6_3/mmc", "share_of_atoms": 0.333, "formation_energy_eV_per_atom": -0.117, "structure_is_from": "the Materials Project"}, {"formula": "CrPt", "space_group": "P4/mmm", "share_of_atoms": 0.167, "formation_energy_eV_per_atom": -0.477, "structure_is_from": "the Materials Project"}], "energy_above_that_mixture_meV_per_atom": 46}, "measured": ["Measured: volume 13.66 Å³/atom (diffraction)."], "notes_on_the_results": {"notes": ["The hull is built from a list of measured and predicted phases of these elements, in the same method. Most of those were relaxed by a learned potential and then loosely by DFT, which in a few left the potential's cell as it was. Where a further search of such a phase's structure and magnetic order ended lower and lowers the hull, that result counts.", "Learned potentials relaxed some other structures of this formula and put them higher, and DFT didn't calculate them. The nearest is in space group R3m, and is estimated to lie about 315 meV per atom higher.", "The relaxed crystal is itself among the listed phases, one from the Materials Project, and the Materials Project or the COD lists a sample in its space group."]}, "run_times": {"relaxation_and_ground_state": ["Our DFT code, r²SCAN single point, 13 runs: from 7 s (4 atoms, 768 k-points, light settings) to 94 s (16 atoms, 192 k-points, spin-polarised, light settings) on 4 vCPUs, summing to 6.7 min.", "Our DFT code, r²SCAN single point (4 atoms, 3,718 k-points, spin-polarised): 49 s on 16 vCPUs (AMD EPYC).", "Our DFT code, r²SCAN relaxation, 2 runs (4 atoms, spin-polarised): 35 s (640 k-points, 5 steps) and 64 s (686 k-points, 7 steps) on 4 vCPUs (AMD EPYC).", "Our DFT code, r²SCAN relaxation, 5 runs (spin-polarised): from 69 s (4 atoms, 3,718 k-points, 4 steps) to 2.5 min (4 atoms, 3,718 k-points, 5 steps) on 16 vCPUs (AMD EPYC), summing to 8.2 min.", "Our DFT code, r²SCAN single point with band energies (4 atoms, 3,718 k-points, bands at 322 k-points, spin-polarised): 58 s on 16 vCPUs (Intel Xeon).", "Our DFT code, r²SCAN single point with density of states (4 atoms, 2,662 k-points, spin-polarised): 33 s on 4 vCPUs (AMD EPYC).", "Our DFT code, r²SCAN+SOC single point with density of states (4 atoms, 2,662 k-points): 2.0 min on 16 vCPUs (AMD EPYC).", "Together these used 3.8 vCPU-hours."]}}